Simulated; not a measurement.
{"formula": "Fr3Cm(PO4)2", "space_group": "P-3m1", "property": "relaxed structure and formation energy", "method": {"name": "r²SCAN", "program": "dft", "known_error": "On compounds of Pa to Cm in our tests, with or without rVV10, it missed over 50 measured formation enthalpies by 0.07 to 0.08 eV per atom and 147 volumes by 2.2% on average."}, "notes": ["DFT took every step of the relaxation. No distortion of lower symmetry was looked for, except any that an order of spins or orbitals brings, so the crystal may be unstable against one.", "The values with spin–orbit coupling rest on a further run, with no atom moved and the spins started along c. All the others leave it out. With Pa to Cm we haven't tested the coupling's effect on the formation energy against measurement, and it can differ much between functionals and between programs.", "The hull is built from a list of measured and predicted phases of these elements, in the same method. Most of those were relaxed by a learned potential and then loosely by DFT, which in a few left the potential's cell as it was.", "The density takes Cm's mass number as 247.", "A label such as Fr1 counts that element's sites, in the structure's order.", "Nearly all the compounds of Cm and Fr from which the hull is built are copies of like elements' compounds, so a missing competing phase is likelier than usual.", "Francium and curium have no stable isotopes, so this crystal is radioactive.", "Its gap is called direct or indirect in the zone of the magnetic cell, which is twice as large as the crystal's primitive cell and folds its bands.", "The gap in r²SCAN is typically 20 to 30% too narrow, by our tests.", "With spin–orbit coupling a gap in r²SCAN is usually too narrow, so it needn't be nearer the real one than the gap without.", "r²SCAN can choose the wrong magnetic order, or give one to a crystal that really has none."], "caution": "Some of these results are doubtful; see the notes after them.", "structure": {"cell": {"a": 5.93, "c": 8.75}, "sites": [["Fr", "1a", 0, 0, 0], ["Fr", "2d", "1/3", "2/3", 0.2304], ["Cm", "1b", 0, 0, 0.5], ["P", "2d", "1/3", "2/3", 0.7088], ["O", "2d", "1/3", "2/3", 0.8832], ["O", "6i", 0.1908, 0.8092, 0.6488]], "relaxed_in": "r²SCAN", "before_relaxation": {"source": "a guess, made by putting other elements into another crystal's structure, with its cell estimated from like compounds, by learned potentials and a fit to DFT's volumes", "space_group": "P-3m1", "cell": {"a": 5.959, "c": 8.823}, "sites": [["Fr", "1a", 0, 0, 0], ["Fr", "2d", "1/3", "2/3", 0.229], ["Cm", "1b", 0, 0, 0.5], ["P", "2d", "1/3", "2/3", 0.7153], ["O", "2d", "1/3", "2/3", 0.8908], ["O", "6i", 0.1896, 0.8104, 0.6545]]}}, "values": {"formation_energy_eV_per_atom": -2.668, "energy_above_hull_meV_per_atom": 9, "band_gap_eV": 4.23, "gap_is_direct": true, "least_direct_gap_eV": 4.23, "density_g_per_cm3": 6.89, "volume_Å3_per_atom": 19.03, "magnetic_order": "antiferromagnetic", "kind_of_order_is_decided_in_this_method": false, "net_moment_μB_per_formula_unit": 0.0, "formation_energy_with_spin_orbit_eV_per_atom": -2.662, "band_gap_with_spin_orbit_eV": 3.73, "dimensions_of_bonding": 3, "is_polar": false, "nearest_neighbours_Å": {"P–O": 1.53, "Cm–O": 2.35, "Fr–O": 3.04}, "neighbours": {"Fr1": "12 O (6 at 3.57 and 6 at 3.64 Å)", "Fr2": "10 O (1 at 3.04, 6 at 3.16 and 3 at 3.56 Å) [3 more O at 3.94 Å]", "Cm": "6 O at 2.35 Å [CmO₆ octahedron]", "P": "4 O (1 at 1.53 and 3 at 1.56 Å)", "O1": "1 P at 1.53 Å and 7 Fr (1 at 3.04, 3 at 3.56 and 3 at 3.57 Å)", "O2": "1 P at 1.56 Å, 1 Cm at 2.35 Å and 3 Fr (2 at 3.16 and 1 at 3.64 Å)"}, "shortest_distances_of_other_pairs_Å": {"Fr–P": 3.46, "Fr–Fr": 3.97}, "lowest_mixture_of_other_formulas": [{"formula": "Fr3PO4", "space_group": "Pnma", "share_of_atoms": 0.571, "formation_energy_eV_per_atom": -2.27, "structure_is_by_analogy": true}, {"formula": "CmPO4", "space_group": "P2_1/c", "share_of_atoms": 0.429, "formation_energy_eV_per_atom": -3.157, "structure_is_by_analogy": true}], "energy_above_that_mixture_meV_per_atom": -17}, "notes_on_the_results": {"notes": ["The lowest orders that were compared lie within 1 meV per magnetic atom of each other, so in this method the crystal would order only below about 10 K, if at all, unless other pairs of spins couple more strongly.", "Through its 6 O, Cm shares corners with 6 P. Through its 4 O, P shares corners with 3 Cm. That count leaves out Fr.", "The formation energy is relative to bcc Fr (a calculated form, as the solid has never been made), antiferromagnetic distorted double hcp Cm, black P (measured enthalpies usually start from red P or else from white P, which lies higher) and O₂ molecules.", "The crystal lies 9 meV per atom above another structure of this formula, one built by analogy with a form of Cs₃GdP₂O₈, in space group P2_1. That structure has a formation energy of −2.676 eV per atom and 20.6 Å³ per atom, and is listed with 56 atoms in its primitive cell. On its own mesh of k-points, that structure's gap is 3.9 eV in r²SCAN (a full calculation may find another magnetic order, and a gap that differs by about 1 eV).", "The relaxed crystal is itself among the listed phases, one built by analogy with a form of Cs₃NdP₂O₈.", "The magnetic order is undecided, since the lowest states are too close to rank with confidence.", "The gap depends on the order: in r²SCAN and on the same k-points, another state, with a net moment of 7.0 μB per formula unit, has a gap that is 0.08 eV narrower.", "Its band edges weren't searched for again with spin–orbit coupling, so its gap with that may be too wide."]}, "run_times": {"relaxation_and_ground_state": ["r²SCAN single point, 4 runs (spin-polarised): from 13 s (14 atoms, 36 k-points, light settings) to 42 s (28 atoms, 24 k-points, light settings) on 4 vCPUs (AMD EPYC), summing to 88 s.", "r²SCAN single point, 5 runs (spin-polarised): from 28 s (28 atoms, 18 k-points, light settings) to 2.6 min (28 atoms, 144 k-points) on 16 vCPUs (Intel Xeon), summing to 5.1 min.", "r²SCAN relaxation (14 atoms, 36 k-points, spin-polarised, 6 steps): 36 s on 16 vCPUs (Intel Xeon).", "r²SCAN single point with band energies, 3 runs (28 atoms, spin-polarised): from 37 s (16 k-points, bands at 12 k-points) to 3.7 min (144 k-points, bands at 27 k-points) on 16 vCPUs (Intel Xeon), summing to 6.7 min.", "r²SCAN+SOC single point with band energies (28 atoms, 16 k-points, bands at 12 k-points): 4.9 min on 16 vCPUs (Intel Xeon).", "Together these used 4.7 vCPU-hours."]}}